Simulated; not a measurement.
{"formula": "Mn2Co2Al7", "space_group": "C2/m", "property": "electric field gradients and quadrupole couplings", "method": {"name": "r²SCAN", "program": "dft", "known_error": "In our tests on 74 crystals, none a known magnet or with a U, 83 quadrupole couplings lay typically 10% from the measured ones, but small ones can be far off, and in four salts with nearly degenerate d orbitals Fe's Mössbauer splittings were mostly 1.6 to 3 times too large."}, "notes": ["The gradients are for atoms at rest. Vzz is the tensor's principal value of largest size. A coupling is the size of eQVzz/h, for the isotope's tabulated quadrupole moment Q (Stone, IAEA, INDC(NDS)-0833, 2021). A site's number counts its element's sites in the structure's order.", "The gradients are those of the magnetic state, whose order, uneven filling of the orbitals or slight distortion can give a site a gradient or an asymmetry that the structure's symmetry forbids. Where it makes a site's atoms differ, the largest is given. An NQR line leaves out the hyperfine field of that order, which would split it.", "The remaining notes are on the crystal's structure and ground state.", "r²SCAN puts the magnetic metals Cr, Fe and Co too low in energy beside many of their compounds, so one that has been made can seem unstable, most of all where that element is among its competing phases.", "r²SCAN can give a metal moments that are too large, or that the real one lacks, and can choose the wrong order."], "caution": "Some of these results are doubtful; see the notes after them.", "structure": {"cell": {"a": 6.356, "b": 7.558, "c": 6.446, "beta": 104.35}, "sites": [["Mn", "4i", 0.39, 0, 0.6539], ["Co", "4g", 0, 0.2998, 0], ["Al", "2c", 0, 0, 0.5], ["Al", "4i", 0.1806, 0, 0.94], ["Al", "8j", 0.2121, 0.3004, 0.6938]], "relaxed_in": "r²SCAN", "starting_structure": "a calculated one from the Alexandria database"}, "values": {"sites": {"Mn": {"Vzz_1e21_V_per_m2": -2.73, "asymmetry": 0.05, "isotope": "55Mn", "quadrupole_coupling_size_MHz": 21.8, "highest_NQR_line_MHz": 6.53}, "Co": {"Vzz_1e21_V_per_m2": -2.81, "asymmetry": 0.27, "isotope": "59Co", "quadrupole_coupling_size_MHz": 28.6, "highest_NQR_line_MHz": 6.07}, "Al1": {"Vzz_1e21_V_per_m2": -5.38, "asymmetry": 0.07, "Vzz_axis": "towards a neighbouring Mn", "isotope": "27Al", "quadrupole_coupling_size_MHz": 19.1, "highest_NQR_line_MHz": 5.71}, "Al2": {"Vzz_1e21_V_per_m2": 2.63, "asymmetry": 0.46, "Vzz_axis": "at 65° to its shortest bond (to Co)", "isotope": "27Al", "quadrupole_coupling_size_MHz": 9.33, "highest_NQR_line_MHz": 2.7}, "Al3": {"Vzz_1e21_V_per_m2": 3.21, "asymmetry": 0.83, "Vzz_axis": "at 72° to its shortest bond (to Co)", "isotope": "27Al", "quadrupole_coupling_size_MHz": 11.4, "highest_NQR_line_MHz": 3.09}}}, "ground_state": {"method": "r²SCAN", "program": "dft", "energy_above_hull_meV_per_atom": 78, "magnetic_order": "antiferromagnetic"}, "notes_on_the_results": {"notes": ["By Löwdin's projections, Al1's p orbital along the axis of Vzz holds 0.89 electrons, and the two across it 0.62 each on average; Al2's p orbital along the axis of Vzz holds 0.68 electrons, and the two across it 0.84 each on average; Al3's p orbital along the axis of Vzz holds 0.64 electrons, and the two across it 0.84 each on average. These counts move charge from anions to cations, so they compare only between sites with like neighbours, and to about 0.03 electron. In our tests such counts followed large changes of a gradient, but not always those of about 10%.", "At Mn and Co, a coarser mesh of k-points may change the gradient by up to a quarter, or by 0.04 × 10²¹ V/m² where it is small.", "Where the asymmetry is near 1, Vzz's sign and axis say little.", "The remaining notes are on the crystal's structure and ground state.", "Against the structure on which the magnetic orders were first compared, the lowest one's relaxation strains the crystal by up to 2.0% and shifts atoms by up to 0.05 Å."]}, "run_times": {"this_property": ["r²SCAN single point with electric field gradients, 2 runs (22 atoms, spin-polarised): 36 s (300 k-points) and 71 s (640 k-points) on 16 vCPUs (AMD EPYC).", "r²SCAN single point (22 atoms, 300 k-points, spin-polarised): 71 s on 16 vCPUs (AMD EPYC).", "Together these used 47 vCPU-minutes."]}}